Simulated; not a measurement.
{"formula": "BaPdAg2", "space_group": "Cmcm", "property": "optical response and colour of a metal", "method": {"name": "r²SCAN", "program": "dft", "known_error": "In our tests on 21 metals, its reflectance near 633 nm missed the measured one by 4 percentage points in the median, but by 19 to 28 in copper, TiN and AuAl₂, and in an earlier test by 38 in VN."}, "notes": ["The spectrum is that of independent particles, without local fields or spin–orbit coupling. The free electrons' damping isn't calculated, but taken as 0.1 eV. The transitions between bands are smeared by 0.1 eV, and their lifetimes, which would smooth peaks and dips, are left out.", "A reflectance is a flat surface's at normal incidence, and the colour is that of its mirror reflection in daylight. They and ε are means over polarisations. The film is free-standing and has that mean ε, and the sunlight is AM1.5G. The sphere is far smaller than the wavelength, and a value for a range is a mean over photon energy.", "r²SCAN puts the filled d bands of Ag too high, so any transitions from them begin too low, in a true metal by some tenths of an eV.", "The lowest plasmon is taken as the first energy at which ε₁ rises through zero with an ε₂ under 2, or under 5 if that zero is sharp."], "structure": {"cell": {"a": 4.534, "b": 11.057, "c": 7.935}, "sites": [["Ba", "4c", 0, 0.0568, 0.25], ["Pd", "4c", 0, 0.7788, 0.25], ["Ag", "8f", 0, 0.3287, 0.0629]], "relaxed_in": "r²SCAN", "starting_structure": "a calculated one from the Alexandria database"}, "values": {"unscreened_plasma_energy_of_free_electrons_eV": 3.48, "least_unscreened_plasma_energy_over_polarisations_eV": 2.85, "polarisation_of_plasmon_and_onset": "along c", "lowest_plasmon_eV": null, "interband_onset_eV": null, "reflectance_percent": {"450 nm": 42, "550 nm": 45, "633 nm": 50, "650 nm": 51}, "permittivity_at_633_nm": {"ε1": -3.2, "ε2": 10}, "interband_ε2": {"0.5 eV": 33, "0.75 eV": 36, "1 eV": 31, "1.25 eV": 18, "1.5 eV": 13, "2 eV": 9.5, "3 eV": 8.4, "5 eV": 4.1}, "plasmonic_quality_−ε1/ε2_at_633_nm": 0.32, "colour_CIELAB": {"L*": 73, "a*": 3, "b*": 4, "C*": 5}, "sunlight_absorbed_by_an_opaque_piece_percent": 47, "daylight_through_a_10_nm_film_percent": 45, "width_of_hyperbolic_range_eV": 0.0, "absorption_of_a_small_sphere_in_water_um2_per_um3": {"400 to 700 nm": 24, "700 to 1350 nm": 7.7}, "mean_interband_ε2_from_800_to_2500_nm": 26}, "ground_state": {"method": "r²SCAN", "program": "dft", "energy_above_hull_meV_per_atom": 57, "magnetic_order": "none"}, "notes_on_the_results": {"notes": ["The free electrons' plasma energy is 3.48 eV (3.7 along a, 2.8 along b and 3.8 along c). The plasmon is given for light polarised along c, where the crystal conducts best. That polarisation's ε₁ first rises through zero at 6.31 eV, but with an ε₂ of 2.2 that is too damped to count as a plasmon. With such a loss a zero counts only if its width is under a fifth of its energy, and this one's width is 3.17 eV. That polarisation has no plasmon up to 23 eV.", "For light polarised along c, the ε₂ of the transitions between bands is already over 1 at 0.3 eV, the lowest energy that is looked at, so no onset is given.", "At 633 nm, by axis, ε is −7.4 + 12i along a, 3.8 + 7.8i along b and −6.1 + 11i along c. Depending on the polarisation, it reflects 61% along a, 32% along b and 58% along c, a contrast of 29 points.", "The absorption of a small sphere of it in water has no strong, clear peak between 0.5 and 5 eV, but rises to 79 μm² per μm³ by 5 eV. The sphere's plasmon needs ε₁ near −3.5 and a small ε₂.", "From 1.20 eV to 3.97 eV, ε₁ is negative for one polarisation and positive for another, and that is the widest of several such stretches. But to count as hyperbolic it has to be larger in size than ε₂ in both, and no such range is 0.05 eV wide. Within that stretch it comes nearest at 1.48 eV, where ε is −11 + 15i along a, 5.9 + 8.5i along b and −7.6 + 15i along c."]}, "run_times": {"this_property": ["r²SCAN single point with independent-particle optics (8 atoms, 288 k-points, 144-point k-mesh for the optics, 144 bands, k·p interpolation between the k-points): 2.1 min on 4 vCPUs (Intel Xeon)."]}}